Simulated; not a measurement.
{"formula": "BaGe2", "space_group": "Pnma", "property": "lattice thermal conductivity", "of": {"temperature_K": 300}, "method": {"name": "the phonons' Boltzmann equation with three-phonon, four-phonon and isotope scattering, and wave-like tunnelling between branches, on forces from r²SCAN", "program": "The DFT code, phono3py 4.13 and FourPhonon 1.3, with our own scripts for the force constants", "known_error": "In our test of r²SCAN near 300 K on 44 crystals that are bonded in three dimensions, it lay typically 13% above single crystals' measured values and 50% above polycrystals', and one in ten was off by a factor of 2."}, "notes": ["The conductivity is a mean over directions, for the perfect lattice as it is at 0 K, whether or not that survives to this temperature.", "The force constants were fitted to the forces in 58 randomly displaced supercells, with Born charges found by perturbation theory with r²SCAN.", "The strongest bonds set the cubic forces' share, which says little of a loosely held atom.", "The carriers' medians are weighted by the heat that each mode carries, and that of the free path needn't be the product of the other two. These medians follow whichever modes still carry the heat, so more scattering can raise them.", "Branches are counted from the lowest at each wavevector.", "The phonons' mesh has 225 wavevectors, and a listed mode's share of the heat is that of all its equivalent wavevectors together. The modes nearest Γ also stand for the longer waves that the mesh misses, so their shares, and those of the lowest frequencies, depend on the mesh.", "Tunnelling between branches is in the conductivity, and is left out of the shares of the heat and of the medians.", "An element's sites are numbered in the order in which the structure lists them.", "Wavevectors q are in the reciprocal axes of the conventional cell."], "values": {"conductivity_W_per_m_K": 1.0, "conductivity_by_axis_W_per_m_K": {"a": 0.92, "b": 1.2, "c": 1.1}, "isotopically_pure_conductivity_W_per_m_K": 1.1, "conductivity_in_100_nm_grains_W_per_m_K": 0.82, "conductivity_by_axis_within_one_100_nm_grain_W_per_m_K": {"a": 0.73, "b": 0.92, "c": 0.82}, "frequency_below_which_heat_is_carried_in_100_nm_grains_cm-1": {"50%": 36, "90%": 70}, "percent_of_heat_by_the_lowest_three_branches_in_100_nm_grains": 58, "lattice_thermal_diffusivity_mm2_per_s": 0.8, "isochoric_heat_capacity_MJ_per_m3_K": 1.31, "heat_carriers": {"median_free_path_nm": 19, "median_speed_km_per_s": 1.7, "median_lifetime_ps": 11, "percent_of_heat_capacity_that_carries_half_the_heat": 0.94}, "frequency_below_which_heat_is_carried_cm-1": {"50%": 31, "90%": 63}, "percent_of_heat_by_frequency_cm-1": {"0 to 20": 25, "20 to 30": 23, "30 to 40": 18, "40 to 50": 14, "50 to 60": 10, "60 to 70": 3, "70 to 80": 2, "80 to 90": 3, "over 90": 3}, "percent_of_heat_by_branch": {"1": 20, "2": 21, "3": 24, "4": 4, "5": 7, "6": 2, "7 to 72": 21}, "modes_that_carry_the_most_heat": [{"branch": 3, "at": "q = (1/5, 1/9, 0)", "equivalent_wavevectors": 4, "frequency_cm-1": 29, "speed_km_per_s": 3.1, "lifetime_ps": 17, "percent_of_heat": 2.9}, {"branch": 3, "at": "q = (0, 1/9, 0)", "equivalent_wavevectors": 2, "frequency_cm-1": 19, "speed_km_per_s": 3.4, "lifetime_ps": 32, "percent_of_heat": 2.9}, {"branch": 3, "at": "q = (0, 0, 1/5)", "equivalent_wavevectors": 2, "frequency_cm-1": 19, "speed_km_per_s": 3.3, "lifetime_ps": 28, "percent_of_heat": 2.6}, {"branch": 3, "at": "q = (1/5, 1/9, 1/5)", "equivalent_wavevectors": 8, "frequency_cm-1": 34, "speed_km_per_s": 2.6, "lifetime_ps": 12, "percent_of_heat": 2.5}, {"branch": 3, "at": "q = (0, 1/9, 1/5)", "equivalent_wavevectors": 4, "frequency_cm-1": 26, "speed_km_per_s": 3.2, "lifetime_ps": 16, "percent_of_heat": 2.5}, {"branch": 3, "at": "q = (1/5, 0, 1/5)", "equivalent_wavevectors": 4, "frequency_cm-1": 30, "speed_km_per_s": 3.0, "lifetime_ps": 16, "percent_of_heat": 2.5}, {"branch": 3, "at": "q = (1/5, 0, 0)", "equivalent_wavevectors": 2, "frequency_cm-1": 20, "speed_km_per_s": 2.7, "lifetime_ps": 27, "percent_of_heat": 2.3}, {"branch": 2, "at": "q = (0, 1/9, 0)", "equivalent_wavevectors": 2, "frequency_cm-1": 11, "speed_km_per_s": 2.1, "lifetime_ps": 52, "percent_of_heat": 1.8}], "heat_capacity_weighted_anharmonic_linewidth_percent_of_frequency": 2.0, "cubic_forces_at_classical_thermal_displacements_percent_of_harmonic": 20, "four_phonon_percent_of_heat_carrying_phonons_scattering": 11, "tunnelling_percent_of_conductivity": 10}, "structure": {"cell": {"a": 9.181, "b": 6.844, "c": 11.704}, "sites": [["Ba", "4c", 0.0137, 0.25, 0.1918], ["Ba", "4c", 0.3457, 0.25, 0.9057], ["Ge", "4c", 0.1955, 0.25, 0.4608], ["Ge", "4c", 0.422, 0.25, 0.5908], ["Ge", "8d", 0.1933, 0.0647, 0.6482]], "relaxed_in": "r²SCAN", "starting_structure": "a calculated one from the Materials Project"}, "ground_state": {"method": "r²SCAN", "program": "dft", "energy_above_hull_meV_per_atom": 0, "magnetic_order": "none"}, "notes_on_the_results": {"notes": ["The conductivity would be 15% higher without four-phonon scattering, and unchanged in the relaxation-time approximation.", "Our own correction for the longest sound waves, which phono3py's mesh samples poorly, gives 13% of the conductivity.", "The grains' walls are taken to scatter every phonon. The conductivity in grains includes 0.10 W/(m K) of tunnelling, which was calculated again with the walls' scattering added to the modes' widths. The values by axis within one grain include tunnelling.", "Tunnelling isn't calculated again for the mean values without four-phonon scattering and with one isotope of each element, but is held at 0.10 W/(m K).", "By the fitted force constants, the lowest optical mode at Γ is 44 cm⁻¹, moving the atoms mostly along b, with 51% of its kinetic energy on Ge (26% on Ge3 and 24% on Ge2) and 49% on Ba (47% on Ba1); and the lowest mode of the waves that double the cell, at q = (0, 0, 1/2), is 27 cm⁻¹, moving the atoms mostly along b, with 51% of its kinetic energy on Ge (26% on Ge3 and 14% on Ge2) and 49% on Ba (27% on Ba1 and 23% on Ba2). Under 40 cm⁻¹ the fit can be off by tens of cm⁻¹, and can hide a weak instability. A mode can be low because its atoms are heavy, so these shares needn't show which atom is held most loosely.", "A separate calculation of its harmonic spectrum, by frozen waves, found no imaginary mode at its own wavevectors.", "The remaining notes are on the crystal's structure and ground state.", "At its size, the gap in r²SCAN is typically 20 to 40% too narrow, by our tests, and can be under half the real one."]}, "run_times": {"this_property": ["Drawing of randomly displaced supercells: 2 s on 4 vCPUs (AMD EPYC).", "r²SCAN single point, 62 runs: from 16 s (72 atoms, 4 k-points) to 78 s (120 atoms, 6 k-points) on 16 vCPUs, summing to 34 min.", "r²SCAN DFPT permittivity and Born charges with their ground state (24 atoms, 36 k-points, further k-points of its own for the field's response): 3.8 min on 16 vCPUs (AMD EPYC).", "phono3py and FourPhonon, phonon Boltzmann transport with three-phonon scattering and randomly sampled four-phonon processes, after a fit of force constants to given forces (24 atoms, 225 three-phonon q-points): 4.5 min on 16 vCPUs (AMD EPYC).", "Together these used 11 vCPU-hours."]}}